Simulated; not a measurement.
{"formula": "CaCd2", "space_group": "Imma", "property": "plasma frequency and Fermi velocity", "method": {"name": "r²SCAN", "program": "The DFT code and BoltzTraP2 26.3.1", "known_error": "In our tests on 28 metals, its plasma frequencies missed the measured ones by 13% in the median and were mostly too high, most of all in the magnets Fe and FeSn, at 1.7 and 2.6 times the measured."}, "notes": ["BoltzTraP2 interpolated the bands from 1619 irreducible k-points. The sums over the Fermi surface are at 300 K, without spin–orbit coupling. The plasma frequency is Drude's, unscreened. All electrons are taken to have one mean free path λ, which isn't calculated. Correlations that make electrons heavier are left out."], "values": {"plasma_frequency_eV": 4.73, "rms_fermi_velocity_1e5_m_per_s": 6.25, "resistivity_times_mean_free_path_1e-16_ohm_m2": 15.3, "lowest_plasma_frequency_eV": 4.71, "highest_plasma_frequency_eV": 4.75, "resistivity_times_mean_free_path_along_best_axis_1e-16_ohm_m2": 14.7, "resistivity_times_mean_free_path_along_worst_axis_1e-16_ohm_m2": 16.2}, "structure": {"cell": {"a": 4.934, "b": 7.565, "c": 8.39}, "sites": [["Ca", "4e", 0, 0.25, 0.0404], ["Cd", "8h", 0, 0.0473, 0.6649]], "relaxed_in": "r²SCAN", "starting_structure": "a calculated one from the Materials Project"}, "ground_state": {"method": "r²SCAN", "program": "dft", "energy_above_hull_meV_per_atom": 0, "magnetic_order": "none"}, "notes_on_the_results": {"notes": ["The plasma frequency is 4.75 eV along a, 4.72 along c and 4.71 along b, with a root mean square of 4.73. On their own k-mesh, these sums have 0.57 states per eV and atom at the Fermi level.", "The resistivity times λ is 14.7 × 10⁻¹⁶ Ω m² along c, 15.1 along b and 16.2 along a, with a harmonic mean of 15.3."]}, "run_times": {"this_property": ["r²SCAN single point with band energies (6 atoms, 288 k-points, bands at 89 k-points): 17 s on 4 vCPUs (AMD EPYC).", "r²SCAN single point with band energies, 6 runs (6 atoms, 288 k-points): from 10 s (bands at 320 k-points) to 22 s (bands at 1,619 k-points) on 16 vCPUs (AMD EPYC), summing to 91 s.", "BoltzTraP2, band interpolation and Boltzmann transport, 4 runs (6 atoms, 5 bands): from 8 s (89 irreducible k-points) to 20 s (1,619 irreducible k-points) on 4 vCPUs (AMD EPYC), summing to 47 s.", "Together these used 29 vCPU-minutes."]}}